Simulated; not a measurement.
{"series": "Responses to fields and strains: GaN with n La on cation sites, in a cell of 48 formula units, stress-free", "what_changes": "the number n", "about": "These values are gathered from the members' own records, and the series may have further members that aren't given here. A pair of members is compared in the methods that have both. The methods disagree on it if two put it in opposite orders, each by more than any stated margin, and it's otherwise too close to tell if one is within that margin. Signs are counted likewise. A percentage is null where the mean size is within the margin. Agreement between methods doesn't show that they're right.", "quantities": [{"quantity": "the wurtzite phase's static permittivity along c", "methods_and_checks": ["DFT, for one domain at 0 K, from structures that the learned potential PET-MAD proposed. Each functional has its own relaxations. Against measurements, the static permittivity of stress-free cells in r²SCAN+rVV10 had errors of +0 to +1% (2 values) in GaN."], "members": [{"member": "n = 0 (Ga48N48)", "r²SCAN+rVV10": 10.54, "r²SCAN": 10.63, "PBEsol": 11.19, "LDA": 10.7, "HSE06": 10.28}, {"member": "n = 2 (Ga46La2N48)", "r²SCAN+rVV10": 11.45, "r²SCAN": 11.55, "PBEsol": 12.16, "LDA": 11.67, "HSE06": 11.12}, {"member": "n = 4 (Ga44La4N48)", "r²SCAN+rVV10": 12.43, "r²SCAN": 12.54, "PBEsol": 13.23, "LDA": 12.72, "HSE06": 12.05}, {"member": "n = 8 (Ga40La8N48)", "r²SCAN+rVV10": 14.41, "r²SCAN": 14.58, "PBEsol": 15.4, "LDA": 14.87, "HSE06": 13.94}, {"member": "n = 12 (Ga36La12N48)", "r²SCAN+rVV10": 17.19, "r²SCAN": 17.23, "PBEsol": 18.32, "LDA": 17.95, "HSE06": 16.2}, {"member": "n = 16 (Ga32La16N48)", "r²SCAN+rVV10": 19.72, "r²SCAN": 20.06, "PBEsol": 20.97, "LDA": 20.68, "HSE06": 19.13}, {"member": "n = 20 (Ga28La20N48)", "r²SCAN+rVV10": 21.71, "PBEsol": 23.12, "LDA": 23.45, "HSE06": 20.74}, {"member": "n = 24 (Ga24La24N48)", "note": "No value in r²SCAN+rVV10. It stayed polar, but distorted past our own limit of 0.40 Å rms."}], "agreement": {"margin": 0.05, "all methods": {"on_each_member's_sign": {"agree": 7, "disagree": 0}, "on_each_pair's_order": {"agree": 21, "disagree": 0}}, "PBEsol against r²SCAN+rVV10": {"on_each_member's_sign": {"agree": 7, "disagree": 0}, "on_each_pair's_order": {"agree": 21, "disagree": 0}, "mean_difference": 0.991, "mean_absolute_difference_as_percent_of_the_mean_size": 6.5, "mean_absolute_difference_in_changes_between_members_as_percent_of_their_mean_size": 6.7}, "LDA against r²SCAN+rVV10": {"on_each_member's_sign": {"agree": 7, "disagree": 0}, "on_each_pair's_order": {"agree": 21, "disagree": 0}, "mean_difference": 0.656, "mean_absolute_difference_as_percent_of_the_mean_size": 4.3, "mean_absolute_difference_in_changes_between_members_as_percent_of_their_mean_size": 12.2}, "HSE06 against r²SCAN+rVV10": {"on_each_member's_sign": {"agree": 7, "disagree": 0}, "on_each_pair's_order": {"agree": 21, "disagree": 0}, "mean_difference": -0.57, "mean_absolute_difference_as_percent_of_the_mean_size": 3.7, "mean_absolute_difference_in_changes_between_members_as_percent_of_their_mean_size": 6.7}, "r²SCAN against r²SCAN+rVV10": {"on_each_member's_sign": {"agree": 6, "disagree": 0}, "on_each_pair's_order": {"agree": 15, "disagree": 0}, "mean_difference": 0.142, "mean_absolute_difference_as_percent_of_the_mean_size": 1.0, "mean_absolute_difference_in_changes_between_members_as_percent_of_their_mean_size": 2.7}}}, {"quantity": "the wurtzite phase's e33, in C/m²", "methods_and_checks": ["DFT, for one domain at 0 K, from structures that the learned potential PET-MAD proposed. Each functional has its own relaxations. This quantity wasn't checked against measurements in GaN."], "members": [{"member": "n = 0 (Ga48N48)", "r²SCAN+rVV10": 0.79, "r²SCAN": 0.73, "PBEsol": 0.75, "LDA": 0.81, "HSE06": 0.77}, {"member": "n = 2 (Ga46La2N48)", "r²SCAN+rVV10": 0.85, "r²SCAN": 0.78, "PBEsol": 0.83, "LDA": 0.89, "HSE06": 0.83}, {"member": "n = 4 (Ga44La4N48)", "r²SCAN+rVV10": 0.92, "r²SCAN": 0.85, "PBEsol": 0.93, "LDA": 0.99, "HSE06": 0.9}, {"member": "n = 8 (Ga40La8N48)", "r²SCAN+rVV10": 0.91, "r²SCAN": 0.85, "PBEsol": 0.97, "LDA": 1.03, "HSE06": 0.9}, {"member": "n = 12 (Ga36La12N48)", "r²SCAN+rVV10": 1.03, "r²SCAN": 0.94, "PBEsol": 1.1, "LDA": 1.18, "HSE06": 0.97}, {"member": "n = 16 (Ga32La16N48)", "r²SCAN+rVV10": 1.05, "r²SCAN": 0.95, "PBEsol": 1.14, "LDA": 1.15, "HSE06": 0.98}, {"member": "n = 20 (Ga28La20N48)", "r²SCAN+rVV10": 1.25, "PBEsol": 1.37, "LDA": 1.34, "HSE06": 1.39}, {"member": "n = 24 (Ga24La24N48)", "note": "No value in r²SCAN+rVV10. It stayed polar, but distorted past our own limit of 0.40 Å rms."}], "agreement": {"margin": 0.015, "all methods": {"on_each_member's_sign": {"agree": 7, "disagree": 0}, "on_each_pair's_order": {"agree": 19, "disagree": 1, "too_close_to_tell": 1}}, "PBEsol against r²SCAN+rVV10": {"on_each_member's_sign": {"agree": 7, "disagree": 0}, "on_each_pair's_order": {"agree": 20, "disagree": 0, "too_close_to_tell": 1}, "mean_difference": 0.0414, "mean_absolute_difference_as_percent_of_the_mean_size": 6.0, "mean_absolute_difference_in_changes_between_members_as_percent_of_their_mean_size": 40.0}, "LDA against r²SCAN+rVV10": {"on_each_member's_sign": {"agree": 7, "disagree": 0}, "on_each_pair's_order": {"agree": 19, "disagree": 1, "too_close_to_tell": 1}, "mean_difference": 0.0843, "mean_absolute_difference_as_percent_of_the_mean_size": 8.7, "mean_absolute_difference_in_changes_between_members_as_percent_of_their_mean_size": 30.5}, "HSE06 against r²SCAN+rVV10": {"on_each_member's_sign": {"agree": 7, "disagree": 0}, "on_each_pair's_order": {"agree": 19, "disagree": 0, "too_close_to_tell": 2}, "mean_difference": -0.00857, "mean_absolute_difference_as_percent_of_the_mean_size": 5.0, "mean_absolute_difference_in_changes_between_members_as_percent_of_their_mean_size": 38.4}, "r²SCAN against r²SCAN+rVV10": {"on_each_member's_sign": {"agree": 6, "disagree": 0}, "on_each_pair's_order": {"agree": 13, "disagree": 0, "too_close_to_tell": 2}, "mean_difference": -0.075, "mean_absolute_difference_as_percent_of_the_mean_size": 8.1, "mean_absolute_difference_in_changes_between_members_as_percent_of_their_mean_size": 15.7}}}, {"quantity": "the wurtzite phase's d33 with its plane clamped, in pm/V", "methods_and_checks": ["DFT, for one domain at 0 K, from structures that the learned potential PET-MAD proposed. Each functional has its own relaxations. This quantity wasn't checked against measurements in GaN."], "members": [{"member": "n = 0 (Ga48N48)", "r²SCAN+rVV10": 1.96, "r²SCAN": 1.82, "PBEsol": 1.96, "LDA": 1.98, "HSE06": 1.92}, {"member": "n = 2 (Ga46La2N48)", "r²SCAN+rVV10": 2.3, "r²SCAN": 2.15, "PBEsol": 2.39, "LDA": 2.41, "HSE06": 2.26}, {"member": "n = 4 (Ga44La4N48)", "r²SCAN+rVV10": 2.73, "r²SCAN": 2.57, "PBEsol": 2.93, "LDA": 2.92, "HSE06": 2.69}, {"member": "n = 8 (Ga40La8N48)", "r²SCAN+rVV10": 3.17, "r²SCAN": 2.98, "PBEsol": 3.6, "LDA": 3.6, "HSE06": 3.11}, {"member": "n = 12 (Ga36La12N48)", "r²SCAN+rVV10": 4.17, "r²SCAN": 3.83, "PBEsol": 4.78, "LDA": 4.81, "HSE06": 3.87}, {"member": "n = 16 (Ga32La16N48)", "r²SCAN+rVV10": 4.95, "r²SCAN": 4.57, "PBEsol": 5.7, "LDA": 5.36, "HSE06": 4.56}, {"member": "n = 20 (Ga28La20N48)", "note": "Its own record lists a doubt. The wurtzite phase's softest strain has a modulus of 13 GPa in r²SCAN+rVV10, 23 GPa in PBEsol, 18 GPa in LDA and 28 GPa in HSE06, so the constants d that involve it are uncertain.", "r²SCAN+rVV10": 7.02, "PBEsol": 8.07, "LDA": 7.62, "HSE06": 7.85}, {"member": "n = 24 (Ga24La24N48)", "note": "No value in r²SCAN+rVV10. It stayed polar, but distorted past our own limit of 0.40 Å rms."}], "agreement": {"margin": 0.05, "all methods": {"on_each_member's_sign": {"agree": 7, "disagree": 0}, "on_each_pair's_order": {"agree": 21, "disagree": 0}}, "PBEsol against r²SCAN+rVV10": {"on_each_member's_sign": {"agree": 7, "disagree": 0}, "on_each_pair's_order": {"agree": 21, "disagree": 0}, "mean_difference": 0.447, "mean_absolute_difference_as_percent_of_the_mean_size": 11.9, "mean_absolute_difference_in_changes_between_members_as_percent_of_their_mean_size": 22.3}, "LDA against r²SCAN+rVV10": {"on_each_member's_sign": {"agree": 7, "disagree": 0}, "on_each_pair's_order": {"agree": 21, "disagree": 0}, "mean_difference": 0.343, "mean_absolute_difference_as_percent_of_the_mean_size": 9.1, "mean_absolute_difference_in_changes_between_members_as_percent_of_their_mean_size": 14.1}, "HSE06 against r²SCAN+rVV10": {"on_each_member's_sign": {"agree": 7, "disagree": 0}, "on_each_pair's_order": {"agree": 21, "disagree": 0}, "mean_difference": -0.00571, "mean_absolute_difference_as_percent_of_the_mean_size": 6.5, "mean_absolute_difference_in_changes_between_members_as_percent_of_their_mean_size": 19.2}, "r²SCAN against r²SCAN+rVV10": {"on_each_member's_sign": {"agree": 6, "disagree": 0}, "on_each_pair's_order": {"agree": 15, "disagree": 0}, "mean_difference": -0.227, "mean_absolute_difference_as_percent_of_the_mean_size": 7.1, "mean_absolute_difference_in_changes_between_members_as_percent_of_their_mean_size": 8.6}}}, {"quantity": "the wurtzite phase's thickness coupling kt², in %", "methods_and_checks": ["DFT, for one domain at 0 K, from structures that the learned potential PET-MAD proposed. Each functional has its own relaxations. This quantity wasn't checked against measurements in GaN."], "members": [{"member": "n = 0 (Ga48N48)", "r²SCAN+rVV10": 1.6, "r²SCAN": 1.4, "PBEsol": 1.5, "LDA": 1.7, "HSE06": 1.6}, {"member": "n = 2 (Ga46La2N48)", "r²SCAN+rVV10": 1.9, "r²SCAN": 1.6, "PBEsol": 1.8, "LDA": 2.0, "HSE06": 1.9}, {"member": "n = 4 (Ga44La4N48)", "r²SCAN+rVV10": 2.2, "r²SCAN": 1.9, "PBEsol": 2.3, "LDA": 2.5, "HSE06": 2.2}, {"member": "n = 8 (Ga40La8N48)", "r²SCAN+rVV10": 2.2, "r²SCAN": 1.9, "PBEsol": 2.5, "LDA": 2.8, "HSE06": 2.2}, {"member": "n = 12 (Ga36La12N48)", "r²SCAN+rVV10": 2.7, "r²SCAN": 2.3, "PBEsol": 3.2, "LDA": 3.4, "HSE06": 2.5}, {"member": "n = 16 (Ga32La16N48)", "r²SCAN+rVV10": 2.9, "r²SCAN": 2.4, "PBEsol": 3.4, "LDA": 3.3, "HSE06": 2.6}, {"member": "n = 20 (Ga28La20N48)", "r²SCAN+rVV10": 4.4, "PBEsol": 5.1, "LDA": 4.7, "HSE06": 5.6}, {"member": "n = 24 (Ga24La24N48)", "note": "No value in r²SCAN+rVV10. It stayed polar, but distorted past our own limit of 0.40 Å rms."}], "agreement": {"margin": 0.15, "all methods": {"on_each_member's_sign": {"agree": 7, "disagree": 0}, "on_each_pair's_order": {"agree": 19, "disagree": 0, "too_close_to_tell": 2}}, "PBEsol against r²SCAN+rVV10": {"on_each_member's_sign": {"agree": 7, "disagree": 0}, "on_each_pair's_order": {"agree": 20, "disagree": 0, "too_close_to_tell": 1}, "mean_difference": 0.271, "mean_absolute_difference_as_percent_of_the_mean_size": 12.8, "mean_absolute_difference_in_changes_between_members_as_percent_of_their_mean_size": 36.7}, "LDA against r²SCAN+rVV10": {"on_each_member's_sign": {"agree": 7, "disagree": 0}, "on_each_pair's_order": {"agree": 19, "disagree": 0, "too_close_to_tell": 2}, "mean_difference": 0.357, "mean_absolute_difference_as_percent_of_the_mean_size": 14.0, "mean_absolute_difference_in_changes_between_members_as_percent_of_their_mean_size": 26.6}, "HSE06 against r²SCAN+rVV10": {"on_each_member's_sign": {"agree": 7, "disagree": 0}, "on_each_pair's_order": {"agree": 19, "disagree": 0, "too_close_to_tell": 2}, "mean_difference": 0.1, "mean_absolute_difference_as_percent_of_the_mean_size": 9.5, "mean_absolute_difference_in_changes_between_members_as_percent_of_their_mean_size": 45.0}, "r²SCAN against r²SCAN+rVV10": {"on_each_member's_sign": {"agree": 6, "disagree": 0}, "on_each_pair's_order": {"agree": 13, "disagree": 0, "too_close_to_tell": 2}, "mean_difference": -0.333, "mean_absolute_difference_as_percent_of_the_mean_size": 14.8, "mean_absolute_difference_in_changes_between_members_as_percent_of_their_mean_size": 20.2}}}, {"quantity": "the wurtzite phase's C33, in GPa", "methods_and_checks": ["DFT, for one domain at 0 K, from structures that the learned potential PET-MAD proposed. Each functional has its own relaxations. Against measurements, the stiffness of stress-free cells in r²SCAN+rVV10 had errors of −2 to +5% (5 values) in GaN."], "members": [{"member": "n = 0 (Ga48N48)", "r²SCAN+rVV10": 404.0, "r²SCAN": 399.0, "PBEsol": 382.0, "LDA": 409.0, "HSE06": 401.0}, {"member": "n = 2 (Ga46La2N48)", "r²SCAN+rVV10": 368.0, "r²SCAN": 363.0, "PBEsol": 346.0, "LDA": 371.0, "HSE06": 366.0}, {"member": "n = 4 (Ga44La4N48)", "r²SCAN+rVV10": 337.0, "r²SCAN": 332.0, "PBEsol": 316.0, "LDA": 339.0, "HSE06": 336.0}, {"member": "n = 8 (Ga40La8N48)", "r²SCAN+rVV10": 288.0, "r²SCAN": 285.0, "PBEsol": 269.0, "LDA": 287.0, "HSE06": 288.0}, {"member": "n = 12 (Ga36La12N48)", "r²SCAN+rVV10": 246.0, "r²SCAN": 244.0, "PBEsol": 231.0, "LDA": 245.0, "HSE06": 250.0}, {"member": "n = 16 (Ga32La16N48)", "r²SCAN+rVV10": 211.0, "r²SCAN": 209.0, "PBEsol": 200.0, "LDA": 215.0, "HSE06": 215.0}, {"member": "n = 20 (Ga28La20N48)", "r²SCAN+rVV10": 179.0, "PBEsol": 169.0, "LDA": 176.0, "HSE06": 178.0}, {"member": "n = 24 (Ga24La24N48)", "note": "No value in r²SCAN+rVV10. It stayed polar, but distorted past our own limit of 0.40 Å rms."}], "agreement": {"margin": 1.5, "all methods": {"on_each_member's_sign": {"agree": 7, "disagree": 0}, "on_each_pair's_order": {"agree": 21, "disagree": 0}}, "PBEsol against r²SCAN+rVV10": {"on_each_member's_sign": {"agree": 7, "disagree": 0}, "on_each_pair's_order": {"agree": 21, "disagree": 0}, "mean_difference": -17.1, "mean_absolute_difference_as_percent_of_the_mean_size": 5.9, "mean_absolute_difference_in_changes_between_members_as_percent_of_their_mean_size": 5.9}, "LDA against r²SCAN+rVV10": {"on_each_member's_sign": {"agree": 7, "disagree": 0}, "on_each_pair's_order": {"agree": 21, "disagree": 0}, "mean_difference": 1.29, "mean_absolute_difference_as_percent_of_the_mean_size": 0.9, "mean_absolute_difference_in_changes_between_members_as_percent_of_their_mean_size": 3.5}, "HSE06 against r²SCAN+rVV10": {"on_each_member's_sign": {"agree": 7, "disagree": 0}, "on_each_pair's_order": {"agree": 21, "disagree": 0}, "mean_difference": 0.143, "mean_absolute_difference_as_percent_of_the_mean_size": 0.7, "mean_absolute_difference_in_changes_between_members_as_percent_of_their_mean_size": 3.1}, "r²SCAN against r²SCAN+rVV10": {"on_each_member's_sign": {"agree": 6, "disagree": 0}, "on_each_pair's_order": {"agree": 15, "disagree": 0}, "mean_difference": -3.67, "mean_absolute_difference_as_percent_of_the_mean_size": 1.2, "mean_absolute_difference_in_changes_between_members_as_percent_of_their_mean_size": 1.9}}}]}